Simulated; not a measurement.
{"formula": "Ba2GaSe4", "space_group": "P2_1/c", "property": "relaxed structure and ground state", "method": {"name": "r²SCAN+D4", "program": "dft", "in_general": "The crystal is relaxed with density functional theory in a plane-wave PAW code, using r²SCAN+D4, with spin. That is r²SCAN, a meta-GGA functional, with the D4 correction for dispersion forces. DFT starts from a learned potential's guess (PET-MAD or PET-OMat) where that lies near the starting structure, and from the starting structure too where the guess goes far. A few collinear magnetic orders are tried wherever a moment survives, and the relaxation keeps the starting symmetry unless such an order lowers it. All this is at 0 K, for perfectly ordered crystals, without zero-point energy, spin–orbit coupling or a Hubbard U. D4 adds an attraction between pairs of atoms, whose strength goes by their elements, their numbers of neighbours and their estimated charges, and a term for triples. For many elements the pairs' strength can change abruptly with the number of neighbours, which put steps of up to 40 meV per atom in the energies of their measured crystals as we scaled the cells. Such steps turned up with Be, Na, Mg, K, Ca, Cr, Mn, Fe, Co, Ni, Rb, Sr, Tc, Ru, Pd, In, Sn, Cs, Ba, Eu, Re, Os, Tl and Pb, though seldom with some of them. Smaller ones, of up to about 7 meV per atom, also turned up with some of the other elements, most often Mo and W."}, "notes": ["The dispersion term of r²SCAN+D4 can change abruptly with an atom's number of neighbours. As we scaled measured crystals' cells, this put steps of up to 10 meV per atom in the energies of some with Ba. We didn't check this crystal or its elements' references for such a step. One could make its cell and energy wrong."], "structure": {"cell": {"a": 13.254, "b": 6.454, "c": 20.716, "beta": 104.36}, "sites": [["Ba", "4e", 0.0271, 0.2315, 0.1874], ["Ba", "4e", 0.1187, 0.2375, 0.4621], ["Ba", "4e", 0.354, 0.7441, 0.4512], ["Ba", "4e", 0.3931, 0.235, 0.2838], ["Ga", "4e", 0.1965, 0.6834, 0.5997], ["Ga", "4e", 0.3854, 0.1771, 0.5984], ["Se", "4e", 0.081, 0.7261, 0.1645], ["Se", "4e", 0.11, 0.7356, 0.4824], ["Se", "4e", 0.1868, 0.0498, 0.3256], ["Se", "4e", 0.1879, 0.0798, 0.8248], ["Se", "4e", 0.229, 0.1876, 0.1259], ["Se", "4e", 0.3725, 0.6941, 0.1158], ["Se", "4e", 0.3842, 0.2464, 0.4859], ["Se", "4e", 0.4577, 0.7355, 0.3217]], "relaxed_in": "r²SCAN+D4", "starting_structure": "a calculated one from the Materials Project", "before_relaxation": {"space_group": "P2_1/c", "cell": {"a": 13.436, "b": 6.541, "c": 21.035, "beta": 104.29}, "sites": [["Ba", "4e", 0.0275, 0.2315, 0.1876], ["Ba", "4e", 0.1184, 0.2372, 0.462], ["Ba", "4e", 0.3542, 0.7432, 0.4515], ["Ba", "4e", 0.3932, 0.235, 0.2838], ["Ga", "4e", 0.1965, 0.6831, 0.5998], ["Ga", "4e", 0.3849, 0.1769, 0.5982], ["Se", "4e", 0.0793, 0.7272, 0.1644], ["Se", "4e", 0.1108, 0.735, 0.4827], ["Se", "4e", 0.1867, 0.0503, 0.3258], ["Se", "4e", 0.1879, 0.0802, 0.8251], ["Se", "4e", 0.2286, 0.1868, 0.1258], ["Se", "4e", 0.3726, 0.693, 0.1157], ["Se", "4e", 0.3837, 0.2453, 0.4857], ["Se", "4e", 0.4579, 0.7362, 0.3218]]}}, "values": {"volume_Å3_per_atom": 30.65, "density_g_per_cm3": 5.11, "formation_energy_eV_per_atom": -1.682, "band_gap_eV": 1.34, "least_direct_gap_eV": 1.34, "magnetic_order": "none"}, "notes_on_the_results": {"notes": ["Relaxed Ba₂GaSe₄: space group P2_1/c, 56 atoms in the primitive cell, 30.65 Å³ per atom, 5.11 g/cm³", "Neighbours: Ba1 has 9 Se at 3.25 to 3.69 Å. Ba2 has 8 Se at 3.23 to 3.50 Å. Ba3 has 8 Se at 3.29 to 3.63 Å [BaSe₈ triangular dodecahedron]. Ba4 has 8 Se (7 at 3.27 to 3.46 and 1 at 4.22 Å) and 1 Ga at 3.86 Å [1 more Se at 4.53 Å]. Ga1 and Ga2 have 4 Se at 2.35 to 2.47 Å [GaSe₄ tetrahedron, angles 100 to 126°]. Se1 and Se8 have 1 Ga at 2.35 to 2.38 Å and 4 Ba at 3.23 to 3.69 Å. Se2 has 1 Ga at 2.44 Å and 5 Ba at 3.25 to 3.54 Å. Se3 and Se4 have 1 Se at 2.39 Å and 5 Ba at 3.27 to 3.63 Å. Se5 has 2 Ga at 2.44 and 2.47 Å (114° apart) and 3 Ba (1 at 3.25, 1 at 3.38 and 1 at 3.46 Å). Se6 has 2 Ga at 2.41 and 2.43 Å (114° apart) and 2 Ba at 3.29 and 3.38 Å. Se7 has 1 Ga at 2.37 Å and 5 Ba (4 at 3.29 to 3.43 and 1 at 4.22 Å).", "Formation energy: −1.682 eV per atom, from bcc Ba (space group Im-3m), α-Ga (space group Cmce) and trigonal Se (space group P3_121).", "Magnetism: no moments survive from a start with parallel spins.", "Band gap (r²SCAN+D4): 1.34 eV, direct, at the zone-boundary point k = (0, 0.5, 0). Here k is in the reciprocal axes of the conventional cell."]}, "run_times": {"this_calculation": ["The learned potential PET-MAD, first guess at the structure, which DFT may not use (56 atoms): 14 s on 4 vCPUs (AMD EPYC).", "r²SCAN+D4 single point, 2 runs (56 atoms): 41 s (8 k-points, spin-polarised) and 42 s (24 k-points) on 16 vCPUs.", "r²SCAN+D4 relaxation (56 atoms, 8 k-points, 6 steps): 62 s on 16 vCPUs (Intel Xeon).", "r²SCAN+D4 single point with band energies, 2 runs (56 atoms, 8 k-points): 33 s (bands at 11 k-points) and 1.8 min (bands at 44 k-points) on 16 vCPUs (AMD EPYC).", "Together these used 78 vCPU-minutes."]}}